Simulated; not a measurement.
{"material": "amorphous SiO₂/largely crystalline HfO₂ with an oxide layer of 75% Ag and 25% Sr", "family": "dipole layers between amorphous silica and largely crystalline hafnia", "design": {"dopant": "Ag", "codopant": "Sr", "share": 25}, "added_cations_1e14_per_cm2": {"Ag": 5.44, "Sr": 1.81}, "method": "Learned potentials made this structure. NEP89 quenched the two films, and PET-MAD relaxed them, and then, with every mass set to 25 u, melted the middle of the stack at 5000 K, held it at 3200 K for 4.5 ps, cooled it to 1400 K in 9 ps and then to 100 K, and relaxed it. r²SCAN at 500 eV (PAW, Γ point, dipole correction) then relaxed it for up to 12 steps, towards 0.12 eV/Å. Atoms tagged 0 stayed where the potentials put them, and those tagged 2 moved as one body. The undoped stacks' and crystalline oxides' values were calculated beforehand in the DFT code, with the same PAW files. A threshold shift is the vacuum step of a blank, which is the same stack with a layer of HfO₂, less this stack's.", "check_against_measurements": "This method missed its check: for six elements, differences between mean shifts were 0.32 V off, where 0.25 was allowed and predicting no change gives 0.44. That supports a large change's direction, and not its size. The other quantities are unchecked. No measured shift was compared for Ag. Measured with Sr alone, in other stacks: the most negative of five caps of unknown dose (Kirsch et al., Applied Physics Letters, 2008), whose shifts were 0.25 to 0.6 V in size (Sivasubramani et al., VLSI Symposium 2007).", "limits": "There is no silicon channel, gate metal or fixed charge, and the layer was put at the interface by hand. The potentials have no explicit long-range electrostatics. PET-MAD's energies favour large dipoles more than r²SCAN's do, so it probably exaggerates differences between layers. The slab's free faces can set its gap. The melt's height is fixed by an assumed volume for each oxide, which the added thickness mostly repeats.", "note": "This is one small glass. Its step scatters from glass to glass by 0.6 to 1.2 V, depending on the layer, so only the mean of many is a prediction. A state's shares are as the DFT code divides it among the atoms, and another division would give other shares.", "zero_of_the_shifts": "The blank only adds HfO₂ to HfO₂, which should shift nothing, yet its vacuum step lies 0.26 ± 0.05 V from that of the stack with no layer, for an unknown cause. So the zero of these shifts is unsure by about that much, and those from the blank were mostly more negative than the measured ones.", "threshold_shift_of_all_cells_V": {"mean": -1.051, "standard_error": 0.075, "cells": 123, "mean_from_the_stack_with_no_layer": -0.787}, "r2SCAN": {"vacuum_step_hafnia_less_silica_eV": -0.606, "slab_gap_eV": 2.052, "highest_filled_state_shares": {"Si": 0.02, "O": 0.31, "Hf": 0.01, "Ag": 0.66, "Sr": 0.0}, "lowest_empty_state_shares": {"Si": 0.03, "O": 0.37, "Hf": 0.01, "Ag": 0.57, "Sr": 0.01}, "threshold_shift_V": -1.088, "largest_force_left_eV_per_angstrom": 0.106, "dopants": {"Ag": {"effective_coordination_number": 2.96, "oxygen_bond_angstrom": 2.274, "share_of_its_oxygens_on_Si": 0.93, "share_of_its_oxygens_on_Hf": 0.13}, "Sr": {"effective_coordination_number": 4.65, "oxygen_bond_angstrom": 2.479, "share_of_its_oxygens_on_Si": 0.44, "share_of_its_oxygens_on_Hf": 0.67}}, "Si_O_Si_bridges": 43, "oxygens_on_one_Si": 10, "O_O_bonds": 0}, "structure_from_the_learned_potentials": {"cell_angstrom": [10.5, 10.5, 29.0], "elements": "Si O O O O O Si O O O O O Si Si O Si O O O Si O O O Si O Si Si Si O O Si Si O Si Si Si O O O Si Si O Si O O Si O O O O O Si O Si O O O O Si O Si O Si O O O O O O O O O O O O O O O Hf Hf O O O O O Hf Hf Hf Hf O O O O O O O Hf O Hf Hf O Hf O Hf Hf O O O O O Hf O O O O O O Hf O O O Hf O O Hf Hf O Hf O O Hf O Hf Hf O Hf O O O O O O Hf Hf Ag Ag Ag Ag O O O Ag Sr Ag O O Sr", "tags": "1101111100111111100001001000011101100010000010000010101010100010111001111112221212212121112122112122222122211121121221121211111222122122111222111111111111111", "positions_angstrom": [[9.974, 1.062, 11.753], [1.546, 4.381, 12.804], [5.498, 1.942, 7.898], [5.584, 8.083, 12.044], [8.556, 1.645, 12.277], [3.64, 7.618, 10.25], [2.462, 6.73, 9.545], [0.749, 1.704, 12.555], [8.62, 5.064, 6.798], [3.021, 6.167, 8.104], [6.202, 1.79, 19.263], [7.599, 3.864, 11.31], [4.904, 8.573, 10.667], [7.231, 2.598, 12.347], [5.377, 5.768, 13.217], [8.021, 7.389, 15.387], [7.654, 6.465, 11.76], [2.45, 4.68, 5.895], [6.457, 4.384, 8.127], [3.416, 8.642, 6.359], [3.221, 0.674, 7.538], [8.263, 5.705, 9.371], [1.993, 8.897, 7.155], [6.089, 3.212, 7.076], [0.36, 4.393, 15.145], [8.752, 9.887, 7.42], [2.376, 6.126, 6.589], [6.188, 8.374, 7.91], [5.011, 3.895, 6.072], [3.815, 1.822, 10.023], [1.754, 4.015, 14.419], [4.517, 1.161, 11.377], [9.232, 0.253, 6.121], [8.362, 5.225, 10.926], [0.941, 5.594, 11.87], [0.744, 7.982, 7.682], [3.233, 3.182, 7.891], [9.786, 8.64, 7.593], [1.126, 7.608, 9.218], [7.53, 5.58, 7.914], [8.826, 3.444, 6.699], [0.48, 1.343, 7.738], [0.002, 1.269, 6.178], [3.533, 9.895, 5.329], [1.954, 5.502, 10.505], [3.462, 3.5, 6.291], [7.404, 2.807, 6.228], [4.726, 8.61, 7.292], [8.807, 0.345, 8.739], [3.287, 2.171, 5.384], [7.172, 7.556, 14.02], [3.953, 1.818, 8.44], [10.094, 10.013, 11.631], [2.821, 0.724, 5.932], [2.144, 2.439, 14.557], [9.991, 2.781, 5.772], [5.987, 1.748, 11.6], [9.069, 2.975, 8.241], [6.415, 6.873, 12.775], [6.768, 6.92, 7.492], [9.789, 1.638, 8.798], [0.836, 6.633, 6.751], [2.077, 1.279, 13.401], [7.237, 9.408, 7.246], [4.465, 10.085, 10.994], [10.294, 1.875, 10.292], [9.932, 5.224, 11.37], [3.229, 7.18, 5.678], [1.272, 0.677, 5.418], [1.203, 7.003, 12.534], [9.633, 7.213, 15.14], [6.043, 8.526, 9.511], [0.928, 6.339, 17.552], [8.961, 5.306, 20.019], [6.294, 9.192, 19.381], [10.108, 5.349, 23.622], [2.05, 5.355, 23.661], [7.618, 3.607, 21.853], [2.408, 1.903, 18.456], [0.902, 0.1, 23.242], [9.198, 4.174, 17.742], [10.145, 3.599, 21.665], [2.052, 8.849, 23.662], [3.734, 3.592, 18.014], [4.852, 5.361, 23.603], [10.315, 0.116, 19.476], [3.483, 8.854, 22.127], [10.314, 3.587, 19.553], [2.458, 5.221, 18.413], [3.774, 8.887, 19.954], [4.854, 1.86, 23.605], [9.055, 8.769, 20.028], [10.144, 7.101, 21.665], [4.893, 7.106, 21.645], [1.04, 1.858, 19.908], [9.063, 1.945, 19.857], [8.736, 5.357, 22.149], [3.503, 7.044, 18.145], [8.735, 1.857, 22.149], [0.903, 7.102, 23.244], [7.621, 7.109, 21.854], [6.143, 0.109, 23.237], [4.852, 8.858, 23.601], [2.584, 9.095, 18.063], [0.904, 3.601, 23.244], [2.364, 0.101, 21.843], [4.892, 3.604, 21.649], [6.387, 3.943, 17.7], [8.931, 10.436, 18.032], [1.073, 5.33, 19.897], [6.145, 3.608, 23.236], [7.663, 8.686, 16.251], [6.219, 5.32, 19.881], [7.292, 5.359, 23.666], [3.726, 1.918, 20.036], [2.367, 3.604, 21.847], [10.108, 8.857, 23.621], [9.982, 5.6, 16.393], [1.236, 3.53, 18.008], [2.054, 1.85, 23.661], [6.418, 7.095, 18.101], [6.145, 7.109, 23.234], [3.754, 5.333, 20.0], [0.999, 8.686, 19.327], [4.992, 7.113, 19.522], [7.555, 5.439, 18.371], [2.053, 10.287, 13.872], [3.484, 1.854, 22.13], [7.295, 1.86, 23.671], [7.617, 0.11, 21.855], [5.195, 3.579, 19.438], [7.292, 8.86, 23.667], [3.483, 5.356, 22.129], [5.058, 0.21, 19.602], [2.364, 7.104, 21.842], [8.735, 8.86, 22.148], [9.046, 7.016, 18.059], [1.27, 0.274, 17.97], [3.833, 0.267, 18.001], [4.891, 0.107, 21.648], [10.112, 1.851, 23.618], [10.143, 0.097, 21.662], [10.414, 7.017, 19.568], [7.872, 8.727, 18.248], [2.708, 6.796, 15.593], [0.585, 8.659, 14.134], [3.358, 6.566, 12.925], [3.813, 9.03, 14.245], [6.816, 3.018, 13.81], [3.466, 1.554, 12.524], [7.782, 5.873, 16.071], [1.826, 3.087, 10.544], [5.529, 4.387, 15.226], [9.028, 8.276, 11.796], [3.007, 4.804, 15.078], [2.557, 8.738, 16.181], [7.907, 2.03, 17.548]]}, "structure_after_r2SCAN": {"cell_angstrom": [10.5, 10.5, 29.0], "elements": "Si O O O O O Si O O O O O Si Si O Si O O O Si O O O Si O Si Si Si O O Si Si O Si Si Si O O O Si Si O Si O O Si O O O O O Si O Si O O O O Si O Si O Si O O O O O O O O O O O O O O O Hf Hf O O O O O Hf Hf Hf Hf O O O O O O O Hf O Hf Hf O Hf O Hf Hf O O O O O Hf O O O O O O Hf O O O Hf O O Hf Hf O Hf O O Hf O Hf Hf O Hf O O O O O O Hf Hf Ag Ag Ag Ag O O O Ag Sr Ag O O Sr", "tags": "1101111100111111100001001000011101100010000010000010101010100010111001111112221212212121112122112122222122211121121221121211111222122122111222111111111111111", "positions_angstrom": [[10.005, 1.018, 11.72], [1.6, 4.349, 12.772], [5.498, 1.942, 7.898], [5.64, 7.983, 11.985], [8.595, 1.585, 12.281], [3.649, 7.642, 10.227], [2.476, 6.736, 9.545], [0.793, 1.629, 12.523], [8.62, 5.064, 6.798], [3.021, 6.167, 8.104], [6.19, 1.749, 19.238], [7.672, 3.802, 11.277], [4.929, 8.558, 10.668], [7.285, 2.561, 12.332], [5.428, 5.684, 13.168], [8.012, 7.365, 15.374], [7.752, 6.381, 11.811], [2.45, 4.68, 5.895], [6.457, 4.384, 8.127], [3.416, 8.642, 6.359], [3.221, 0.674, 7.538], [8.263, 5.695, 9.371], [1.993, 8.897, 7.155], [6.089, 3.212, 7.076], [0.425, 4.432, 15.113], [8.752, 9.887, 7.42], [2.376, 6.126, 6.589], [6.188, 8.374, 7.91], [5.011, 3.895, 6.072], [3.839, 1.771, 10.021], [1.804, 4.001, 14.392], [4.55, 1.146, 11.386], [9.232, 0.253, 6.121], [8.422, 5.175, 10.912], [0.993, 5.57, 11.844], [0.744, 7.982, 7.682], [3.233, 3.182, 7.891], [9.786, 8.64, 7.593], [1.129, 7.597, 9.216], [7.53, 5.58, 7.914], [8.826, 3.444, 6.699], [0.48, 1.343, 7.738], [0.002, 1.269, 6.178], [3.533, 9.895, 5.329], [2.018, 5.493, 10.498], [3.462, 3.5, 6.291], [7.404, 2.807, 6.228], [4.726, 8.61, 7.292], [8.807, 0.345, 8.739], [3.287, 2.171, 5.384], [7.164, 7.532, 14.006], [3.953, 1.818, 8.44], [10.1, 9.976, 11.53], [2.821, 0.724, 5.932], [2.119, 2.408, 14.543], [9.991, 2.781, 5.772], [6.018, 1.742, 11.59], [9.069, 2.975, 8.241], [6.464, 6.8, 12.753], [6.768, 6.92, 7.492], [9.789, 1.638, 8.798], [0.836, 6.633, 6.751], [2.113, 1.241, 13.396], [7.237, 9.408, 7.246], [4.512, 10.059, 11.06], [10.302, 1.871, 10.286], [10.005, 5.157, 11.304], [3.229, 7.18, 5.678], [1.272, 0.677, 5.418], [1.194, 6.985, 12.512], [9.628, 7.205, 15.141], [6.05, 8.55, 9.499], [0.933, 6.296, 17.533], [8.958, 5.274, 20.009], [6.281, 9.166, 19.356], [10.112, 5.316, 23.618], [2.055, 5.322, 23.657], [7.623, 3.574, 21.849], [2.396, 1.86, 18.453], [0.907, 0.066, 23.237], [9.2, 4.145, 17.716], [10.149, 3.565, 21.66], [2.056, 8.815, 23.657], [3.724, 3.554, 18.007], [4.856, 5.328, 23.598], [10.305, 0.079, 19.469], [3.487, 8.82, 22.122], [10.305, 3.552, 19.542], [2.451, 5.179, 18.417], [3.767, 8.85, 19.946], [4.858, 1.827, 23.6], [9.043, 8.725, 20.016], [10.149, 7.068, 21.661], [4.898, 7.072, 21.64], [1.035, 1.82, 19.904], [9.054, 1.917, 19.84], [8.74, 5.323, 22.145], [3.506, 6.997, 18.141], [8.739, 1.824, 22.144], [0.907, 7.068, 23.239], [7.625, 7.075, 21.849], [6.148, 0.076, 23.232], [4.857, 8.825, 23.596], [2.566, 9.06, 18.082], [0.908, 3.567, 23.239], [2.369, 0.068, 21.839], [4.897, 3.571, 21.644], [6.384, 3.902, 17.69], [8.927, 10.393, 18.028], [1.067, 5.299, 19.894], [6.149, 3.574, 23.232], [7.63, 8.65, 16.245], [6.219, 5.271, 19.879], [7.297, 5.325, 23.662], [3.722, 1.88, 20.028], [2.371, 3.571, 21.842], [10.112, 8.824, 23.616], [9.984, 5.578, 16.383], [1.225, 3.488, 18.009], [2.059, 1.817, 23.656], [6.42, 7.052, 18.114], [6.149, 7.075, 23.229], [3.753, 5.291, 19.994], [0.992, 8.646, 19.343], [4.986, 7.073, 19.518], [7.549, 5.394, 18.37], [2.115, 10.25, 13.875], [3.488, 1.82, 22.125], [7.3, 1.827, 23.667], [7.621, 0.077, 21.85], [5.187, 3.538, 19.426], [7.297, 8.827, 23.662], [3.487, 5.323, 22.124], [5.048, 0.177, 19.594], [2.368, 7.07, 21.837], [8.739, 8.826, 22.143], [9.046, 6.978, 18.04], [1.253, 0.23, 17.973], [3.818, 0.223, 17.992], [4.896, 0.074, 21.643], [10.117, 1.817, 23.613], [10.147, 0.064, 21.658], [10.403, 6.98, 19.566], [7.867, 8.688, 18.242], [2.756, 6.735, 15.605], [0.618, 8.658, 14.249], [3.4, 6.607, 12.952], [3.86, 9.018, 14.384], [6.893, 2.983, 13.8], [3.501, 1.55, 12.532], [7.773, 5.848, 16.044], [1.848, 3.034, 10.613], [5.593, 4.357, 15.202], [9.225, 8.15, 11.899], [3.086, 4.754, 15.026], [2.51, 8.677, 16.205], [7.898, 1.98, 17.525]]}, "run_times": ["melt and quench of 2 cells with the learned potential PET-MAD, 64 runs (157 atoms): 2,708 to 5,599 s each on 4 vCPUs (AMD EPYC, Intel Xeon).", "r²SCAN relaxation, 125 runs (157 atoms): 108 to 845 s each on 16 vCPUs (AMD EPYC, Intel Xeon).", "HSE06 single point, 4 runs (157 atoms): 424 to 968 s each on 16 vCPUs (AMD EPYC, Intel Xeon)."]}